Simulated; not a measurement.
{"molecule": "IrCl(PF3)", "what": "The cross section and rate for the ionisation of chloro(trifluorophosphine)iridium by electrons, with its polarisability, in the gas", "formula": "ClF3IrP", "ligands": {"PF3": "trifluorophosphine"}, "about": "Each species is calculated as one molecule in vacuum, in its lowest form found. Molecules are chosen to fill series, and some have never been made.", "series": ["The ions of MCl(PF3), in the gas", "The ions of Ir(PF3)X, in the gas", "The ions of IrCl(PF3)ₙ, in the gas"], "method": {"structure": "The lowest form found of the neutral, a triplet, from starts that the learned potential OrbMol-v2 proposed. It was relaxed in ωB97X-D3(BJ), in PySCF.", "cross_section": "The binary-encounter-Bethe (BEB) model of Kim and Rudd (Phys. Rev. A 50, 3954), a formula with no fitted constant, on the binding and kinetic energies of Hartree–Fock orbitals from PySCF 2.15.1. Those are in def2-TZVP. The level with the largest share (97%) of the orbital that ωB97X-D3(BJ)'s ion lacks is moved to ωB97M-V's vertical ionisation energy, as is any that lies above that, and the others keep Hartree–Fock's energies, which are often too deep. The rates depend strongly on those levels, so they're rougher than the peak. It's the total over all the ions that a collision gives, but leaves out excitation followed by autoionisation. Orbitals of like energies are listed together. Atoms beyond Ne have that basis uncontracted, and SBKJC core potentials, after Huo and Kim (Chem. Phys. Lett. 319, 576). Ionisation from those cores is left out.", "on_G₀W₀'s_levels": "The same sum, on ωB97X-D3(BJ)'s orbitals in that basis, with their binding energies from PySCF's G₀W₀ (density-fitted, by analytic continuation), and with no level moved. Each estimates a band of the photoelectron spectrum, without spin–orbit coupling, though beyond about 20 eV a real band often breaks up into satellites. Levels that DFT puts deeper than 40 eV only keep DFT's energies, and are marked so. A level's make-up is Löwdin's, in the free atoms' orbitals. Each spin has levels of its own, which only roughly stand for the ion's multiplets.", "dipole_and_polarisability": "ωB97M-V without its VV10 term, in PySCF, with all electrons in x2c-TZVPPall and diffuse functions. The polarisability is the electronic part alone, from the dipole in small static fields."}, "checks_against_measurements": ["On 1 measured peak cross section of a transition metal's compound, BEB on Hartree–Fock's levels is off by 0.30 Å² (2.0%), but that is too few to judge. BEB on G₀W₀'s levels is off by 9.7%.", "The rates, and the cross sections away from the peak, aren't checked.", "On 23 measured first photoelectron bands of transition metals' compounds (mostly closed shells), G₀W₀ is off by a mean of 0.25 eV (2.6%) and at most 0.7 eV, which passes the limit of 5% that was set beforehand. Their deeper levels aren't checked.", "On 16 measured polarisabilities (of hydrides, halides, three metallocenes and OsO4), ωB97M-V is off by a mean of 0.31 Å³ (3.6%), which passes the limit of 6% that was set beforehand, as do its trends. It had no case like this one, so this counts as unchecked."], "doubts": ["Some of these results are doubtful; see the notes after them."], "vertical_ionisation_energy_eV": {"ωB97M-V": 9.77, "PBE0-D3(BJ)": 9.66, "r²SCAN-D4": 9.57, "B2GP-PLYP-D3(BJ)": 9.8, "CCSD(T)": 9.85}, "Hartree–Fock_orbitals_[binding_eV,kinetic_eV,electrons]": [[10.5, 38.4, 2, "moved to the ionisation energy"], [10.8, 32.2, 2], [11.6, 33.8, 1], [11.7, 59.1, 1], [12.7, 28.7, 1], [12.7, 33.8, 1], [13.1, 38.4, 2], [13.1, 58.6, 1], [13.9, 47.0, 2], [14.1, 58.3, 1], [16.6, 46.6, 1], [17.2, 50.3, 1], [19.0, 91.0, 2], [19.4, 88.4, 4], [20.7, 81.7, 4], [22.0, 66.2, 2], [22.5, 75.1, 4], [26.1, 62.4, 2], [28.1, 15.3, 2], [45.5, 104.6, 4], [47.0, 92.5, 2], [65.8, 60.5, 3], [69.1, 59.8, 3], [113.7, 45.9, 1], [116.1, 45.4, 1], [717.7, 1013.4, 6]], "BEB_cross_section_Å²": {"10 eV": 0.0281, "12 eV": 0.439, "15 eV": 1.77, "20 eV": 4.17, "30 eV": 8.15, "50 eV": 11.9, "70 eV": 13.1, "100 eV": 13.2, "200 eV": 11.2, "500 eV": 6.95, "1000 eV": 4.32}, "its_peak": {"eV": 88, "Å²": 13.3}, "BEB_rate_coefficient_for_Maxwellian_electrons_m³_per_s": {"kT = 2 eV": {"value": 2.7e-16, "with_the_methods'_highest_and_lowest_ionisation_energies": [2.7e-16, 2.9e-16]}, "kT = 3 eV": {"value": 2.3e-15, "with_the_methods'_highest_and_lowest_ionisation_energies": [2.3e-15, 2.4e-15]}, "kT = 5 eV": {"value": 1.5e-14, "with_the_methods'_highest_and_lowest_ionisation_energies": [1.5e-14, 1.6e-14]}, "kT = 10 eV": {"value": 8.3e-14, "with_the_methods'_highest_and_lowest_ionisation_energies": [8.3e-14, 8.4e-14]}}, "on_G₀W₀'s_levels": {"G₀W₀_levels_[binding_eV,kinetic_eV,electrons,make-up]": [[9.8, 38.9, 2, "57% Cl 3p, 34% Ir 5d"], [10.0, 57.8, 1, "100% Ir 5d"], [10.1, 35.2, 2, "69% Cl 3p, 24% Ir 5d"], [10.9, 36.0, 1, "43% Ir 6s, 41% Ir 5d"], [11.2, 58.0, 1, "100% Ir 5d"], [11.9, 34.0, 2, "66% Cl 3p"], [11.9, 39.0, 2, "55% Ir 5d, 41% Cl 3p"], [12.0, 58.8, 1, "100% Ir 5d"], [12.4, 44.0, 2, "66% Ir 5d, 29% Cl 3p"], [15.3, 55.2, 2, "38% F 2p, 24% Ir 5d"], [16.5, 93.1, 2, "100% F 2p"], [16.9, 88.5, 4, "96% F 2p"], [18.1, 81.9, 4, "98% F 2p"], [19.4, 59.6, 2, "68% F 2p, 21% P 3p"], [20.1, 75.8, 4, "82% F 2p"], [23.2, 62.0, 2, "55% F 2p, 25% P 3s"], [23.8, 15.6, 2, "90% Cl 3s"], [39.0, 105.3, 4, "88% F 2s"], [40.5, 90.0, 2, "75% F 2s"], [60.0, 60.8, 3, "99% Ir 5p", "DFT's"], [61.4, 60.5, 3, "100% Ir 5p", "DFT's"], [103.9, 46.7, 2, "98% Ir 5s", "DFT's"], [675.6, 1012.8, 6, "100% F 1s", "DFT's"]], "BEB_cross_section_Å²": {"10 eV": 0.0232, "12 eV": 0.69, "15 eV": 2.54, "20 eV": 5.51, "30 eV": 10.2, "50 eV": 14.3, "70 eV": 15.4, "100 eV": 15.4, "200 eV": 12.9, "500 eV": 7.93, "1000 eV": 4.9}, "its_peak": {"eV": 84, "Å²": 15.6}, "BEB_rate_coefficient_for_Maxwellian_electrons_m³_per_s": {"kT = 2 eV": 4e-16, "kT = 3 eV": 3.2e-15, "kT = 5 eV": 2.1e-14, "kT = 10 eV": 1e-13}, "agreement": "Its first level, at 9.80 eV, is 1% below ωB97M-V's vertical ionisation energy without its spin–orbit shift. Its peak is 17% above that on Hartree–Fock's levels, and its rate at kT = 3 eV is 41% above theirs."}, "in_ωB97M-V": {"dipole_moment_D": 2.73, "mean_polarisability_Å³": 11.6}, "atoms_in_ωB97X-D3(BJ)_Å": "Ir 0.000 0.000 0.000; Cl -2.095 -0.139 0.904; F 3.154 -0.618 -0.023; P 2.005 0.095 -0.797; F 2.286 -0.490 -2.214; F 2.682 1.487 -0.985", "notes_on_the_results": {"doubts": ["The lowest state of IrCl(PF3)⁺ at the neutral's structure differs from the neutral's by more than one electron's orbital, so a spectrum's first strong band may be another's."]}, "run_times": ["ωB97X-D3(BJ) relaxations of a neutral species, with its vibrations, and its single points in four functionals and with spin–orbit coupling, and its ions at that structure, its Hartree–Fock orbitals and its dipole in small fields, in PySCF (6 atoms): 1,409 s on 8 vCPUs (AMD EPYC).", "ωB97X-D3(BJ) single points of a neutral and its cation, with the neutral's Hartree–Fock orbitals and G0W0 levels, in PySCF (6 atoms): 121 s on 4 vCPUs (Intel Xeon)."]}